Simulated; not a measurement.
{"series": "F atoms in place of O in amorphous In–Ga–Zn oxides with In:Ga = 1:2", "what_changes": "Zn's share of the cations, and the rate of cooling where the members' names differ in it", "about": "These values are gathered from the members' own records, and the series may have further members that aren't given here. A pair of members is compared in the methods that have both. The methods disagree on it if two put it in opposite orders, each by more than any stated margin, and it's otherwise too close to tell if one is within that margin. Signs are counted likewise. A percentage is null where the mean size is within the margin. Agreement between methods doesn't show that they're right.", "quantities": [{"quantity": "the mean over sites of the barrier of the lowest hop found at charge +1 (F moves to another place), in eV", "methods_and_checks": ["Plane-wave PAW DFT in our DFT code, in periodic amorphous cells of about 72 metal atoms that a learned potential quenched and r²SCAN relaxed. r²SCAN found the structures, and the hybrids are single points there. DD-PBE0 has 1/ε∞ of exact exchange, and HISS is a double range-separated hybrid. Each site is an O that was chosen at random, apart from its cell's others. \"HSE06, relaxed\" is no single point, but has each structure converged again in HSE06. At each charge DFT relaxed starting structures about the site. Where a first round of those gave a form of the wanted sort, with an even number of electrons, a learned potential proposed more. The lowest form of that sort was taken, which needn't be the lowest in the cell. Where hops were searched, it then settled, step by step, into any lower minimum that it reaches with its charge kept, either over less than 0.2 eV or, if that minimum is no hop away, by a way no higher than its lowest hop. The film wasn't annealed about it. At +1 it's the ion F⁻ at the chosen O's site, or within 2.5 Å of it. At −1, r²SCAN searched for a form that traps two further electrons on metals, of which one lies within 4.2 Å of that site or of the ion. Where there is none, or the level (+1/−1) lies over the conduction edge, it's a shallow donor as far as this search shows, and any such trap is at most metastable. Its starts had the ion at or beside its site, so that form and level are for an ion that has had no time to diffuse away. Parting into a neutral vacancy and a distant ion is often lower, and is estimated apart, where both were calculated. That adds the vacancy's formation energy to that of the added ion that is its cell's lowest in r²SCAN, with no interaction or barrier. Charge 0 wasn't searched, since all three traps of one electron that we tested gave it to the band in a larger cell. A hop moves the defect by over 1.5 Å, or changes which anions are bonded to each other. It keeps its charge all the way, and in r²SCAN has a barrier back of at least 0.15 eV. Ways on which the charge leaves for a band weren't aimed at, and don't count. A move of under 2.5 Å counts only if the ion both loses a metal and gains one. Changing places with an O was hardly searched. A hop may only cross the void that it's in, and leaving that can take several times as much, so the lowest doesn't show how mobile it is. Its hops were aimed at places between the film's atoms. Most leave its own site vacant, though an O may move in. Those by way of a second vacancy, which may be far lower, weren't searched. A hop's barrier is r²SCAN's highest saddle over the start, with no zero-point energy or correction for images. Where it has several, those within 0.1 eV of that one were tested too, and some lower ones, as where its prefactor is large. Its rate adds the waiting time over any of them that lengthens the wait by a quarter or more in some method. An untested one may still be the slowest. A rate is along that one way, and counts no time in any minimum but the start. A hop's end may fall further. A single hop may be undone, so these aren't the activation energies of diffusion. A hop is a site's lowest of its sort in r²SCAN, even where the defect would sooner ionise. A site has no value where none of that sort was converged, and may have none where its search suggests a lower one, so those that have one needn't be typical. Nor has it one in a method in which the hop is shallow, with a filled level at its start or a counted saddle over the conduction edge or within 0.3 eV of it. Of a site's hops that end with the same sort of bonds among anions, only the lowest counts, and none does where a lower way was left unjoined. Two sites that lead to one form and hop count once. The methods share their sites, so they can agree on a difference that is only the sites' scatter. At 14 sites of seven such defects in two compositions, r²SCAN's search was repeated with about twice the starts and paths. Two, of F and Cl in an O's place, found lower starts and hadn't ended. Of the others' 14 lowest barriers, eight stayed within 0.05 eV, and six fell, by 3 to 23%, so a lower hop is often missed. Converged again in cells four times as large, in r²SCAN at the lower cutoff, 13 barriers moved by 0.06 eV (root mean square; 4% of their mean), and one of them by about 20%. Another, which moves 26 atoms, didn't converge there. At the same structures, 94 r²SCAN barriers, none of them O₂'s, differed in VASP by 0.05 eV (root mean square; 4% of their mean), and the oxide ion's by 9%. Against the RPA at the same structures, 131 barriers of F, Cl, N₂ and the oxide ion differed by 8% in r²SCAN, 4% in HSE06, 5% in DD-PBE0 and 14% in HISS (root mean squares, over their mean of 1.3 eV). These defects' prefactors weren't tested, and nor was the harmonic approximation. We know of no measured barrier or rate that is surely this defect's, so these values are unchecked."], "members": [{"member": "In:Ga:Zn = 1:2:0, cooled at 10 K/ps", "note": "Over 11 of 16 sites, with a standard error of about 0.24. Those that have it needn't be typical.", "r²SCAN": 1.54, "HSE06": 1.52, "DD-PBE0": 1.53, "HISS": 1.56, "HSE06, relaxed": 1.52}, {"member": "In:Ga:Zn = 1:2:1, cooled at 10 K/ps", "note": "Over 14 of 16 sites, with a standard error of about 0.11.", "r²SCAN": 1.74, "HSE06": 1.8, "DD-PBE0": 1.83, "HISS": 1.94, "HSE06, relaxed": 1.8}], "agreement": {"margin": 0.33, "all methods": {"on_each_member's_sign": {"agree": 2, "disagree": 0}, "on_each_pair's_order": {"agree": 0, "disagree": 0, "too_close_to_tell": 1}}, "HSE06 against r²SCAN": {"on_each_member's_sign": {"agree": 2, "disagree": 0}, "on_each_pair's_order": {"agree": 0, "disagree": 0, "too_close_to_tell": 1}, "mean_difference": 0.02, "mean_absolute_difference_as_percent_of_the_mean_size": 2.4, "mean_absolute_difference_in_changes_between_members_as_percent_of_their_mean_size": null}, "DD-PBE0 against r²SCAN": {"on_each_member's_sign": {"agree": 2, "disagree": 0}, "on_each_pair's_order": {"agree": 0, "disagree": 0, "too_close_to_tell": 1}, "mean_difference": 0.04, "mean_absolute_difference_as_percent_of_the_mean_size": 3.0, "mean_absolute_difference_in_changes_between_members_as_percent_of_their_mean_size": null}, "HISS against r²SCAN": {"on_each_member's_sign": {"agree": 2, "disagree": 0}, "on_each_pair's_order": {"agree": 0, "disagree": 0, "too_close_to_tell": 1}, "mean_difference": 0.11, "mean_absolute_difference_as_percent_of_the_mean_size": 6.7, "mean_absolute_difference_in_changes_between_members_as_percent_of_their_mean_size": null}, "HSE06, relaxed against r²SCAN": {"on_each_member's_sign": {"agree": 2, "disagree": 0}, "on_each_pair's_order": {"agree": 0, "disagree": 0, "too_close_to_tell": 1}, "mean_difference": 0.02, "mean_absolute_difference_as_percent_of_the_mean_size": 2.4, "mean_absolute_difference_in_changes_between_members_as_percent_of_their_mean_size": null}}}, {"quantity": "the mean over sites of log10 of the rate per second of the lowest hop found at charge +1 (F moves to another place), at 400 °C", "methods_and_checks": ["Plane-wave PAW DFT in our DFT code, in periodic amorphous cells of about 72 metal atoms that a learned potential quenched and r²SCAN relaxed. r²SCAN found the structures, and the hybrids are single points there. DD-PBE0 has 1/ε∞ of exact exchange, and HISS is a double range-separated hybrid. Each site is an O that was chosen at random, apart from its cell's others. \"HSE06, relaxed\" is no single point, but has each structure converged again in HSE06. At each charge DFT relaxed starting structures about the site. Where a first round of those gave a form of the wanted sort, with an even number of electrons, a learned potential proposed more. The lowest form of that sort was taken, which needn't be the lowest in the cell. Where hops were searched, it then settled, step by step, into any lower minimum that it reaches with its charge kept, either over less than 0.2 eV or, if that minimum is no hop away, by a way no higher than its lowest hop. The film wasn't annealed about it. At +1 it's the ion F⁻ at the chosen O's site, or within 2.5 Å of it. At −1, r²SCAN searched for a form that traps two further electrons on metals, of which one lies within 4.2 Å of that site or of the ion. Where there is none, or the level (+1/−1) lies over the conduction edge, it's a shallow donor as far as this search shows, and any such trap is at most metastable. Its starts had the ion at or beside its site, so that form and level are for an ion that has had no time to diffuse away. Parting into a neutral vacancy and a distant ion is often lower, and is estimated apart, where both were calculated. That adds the vacancy's formation energy to that of the added ion that is its cell's lowest in r²SCAN, with no interaction or barrier. Charge 0 wasn't searched, since all three traps of one electron that we tested gave it to the band in a larger cell. A hop moves the defect by over 1.5 Å, or changes which anions are bonded to each other. It keeps its charge all the way, and in r²SCAN has a barrier back of at least 0.15 eV. Ways on which the charge leaves for a band weren't aimed at, and don't count. A move of under 2.5 Å counts only if the ion both loses a metal and gains one. Changing places with an O was hardly searched. A hop may only cross the void that it's in, and leaving that can take several times as much, so the lowest doesn't show how mobile it is. Its hops were aimed at places between the film's atoms. Most leave its own site vacant, though an O may move in. Those by way of a second vacancy, which may be far lower, weren't searched. A hop's barrier is r²SCAN's highest saddle over the start, with no zero-point energy or correction for images. Where it has several, those within 0.1 eV of that one were tested too, and some lower ones, as where its prefactor is large. Its rate adds the waiting time over any of them that lengthens the wait by a quarter or more in some method. An untested one may still be the slowest. A rate is along that one way, and counts no time in any minimum but the start. A hop's end may fall further. A single hop may be undone, so these aren't the activation energies of diffusion. A hop is a site's lowest of its sort in r²SCAN, even where the defect would sooner ionise. A site has no value where none of that sort was converged, and may have none where its search suggests a lower one, so those that have one needn't be typical. Nor has it one in a method in which the hop is shallow, with a filled level at its start or a counted saddle over the conduction edge or within 0.3 eV of it. Of a site's hops that end with the same sort of bonds among anions, only the lowest counts, and none does where a lower way was left unjoined. Rates are from harmonic transition-state theory with quantum modes and no thermal expansion, times Skodje and Truhlar's tunnelling factor for a parabolic barrier. A prefactor is one saddle's rate divided by exp(−barrier/kT), so it includes the zero-point energy, which the barrier leaves out. Every method's rate has r²SCAN's prefactor, in which any other mode within 15 cm⁻¹ of zero counts as 15. Two sites that lead to one form and hop count once. The methods share their sites, so they can agree on a difference that is only the sites' scatter. At 14 sites of seven such defects in two compositions, r²SCAN's search was repeated with about twice the starts and paths. Two, of F and Cl in an O's place, found lower starts and hadn't ended. Of the others' 14 lowest barriers, eight stayed within 0.05 eV, and six fell, by 3 to 23%, so a lower hop is often missed. Converged again in cells four times as large, in r²SCAN at the lower cutoff, 13 barriers moved by 0.06 eV (root mean square; 4% of their mean), and one of them by about 20%. Another, which moves 26 atoms, didn't converge there. At the same structures, 94 r²SCAN barriers, none of them O₂'s, differed in VASP by 0.05 eV (root mean square; 4% of their mean), and the oxide ion's by 9%. Against the RPA at the same structures, 131 barriers of F, Cl, N₂ and the oxide ion differed by 8% in r²SCAN, 4% in HSE06, 5% in DD-PBE0 and 14% in HISS (root mean squares, over their mean of 1.3 eV). These defects' prefactors weren't tested, and nor was the harmonic approximation. We know of no measured barrier or rate that is surely this defect's, so these values are unchecked."], "members": [{"member": "In:Ga:Zn = 1:2:0, cooled at 10 K/ps", "note": "Over 11 of 16 sites, with a standard error of about 1.70. Those that have it needn't be typical.", "r²SCAN": 1.3, "HSE06": 1.5, "DD-PBE0": 1.5, "HISS": 1.2, "HSE06, relaxed": 1.5}, {"member": "In:Ga:Zn = 1:2:1, cooled at 10 K/ps", "note": "Over 14 of 16 sites, with a standard error of about 0.89.", "r²SCAN": 0.3, "HSE06": -0.2, "DD-PBE0": -0.4, "HISS": -1.2, "HSE06, relaxed": -0.2}], "agreement": {"margin": 2.4, "all methods": {"on_each_member's_sign": {"agree": 0, "disagree": 0, "too_close_to_tell": 2}, "on_each_pair's_order": {"agree": 0, "disagree": 0, "too_close_to_tell": 1}}, "HSE06 against r²SCAN": {"on_each_member's_sign": {"agree": 0, "disagree": 0, "too_close_to_tell": 2}, "on_each_pair's_order": {"agree": 0, "disagree": 0, "too_close_to_tell": 1}, "mean_difference": -0.15, "mean_absolute_difference_as_percent_of_the_mean_size": null, "mean_absolute_difference_in_changes_between_members_as_percent_of_their_mean_size": null}, "DD-PBE0 against r²SCAN": {"on_each_member's_sign": {"agree": 0, "disagree": 0, "too_close_to_tell": 2}, "on_each_pair's_order": {"agree": 0, "disagree": 0, "too_close_to_tell": 1}, "mean_difference": -0.25, "mean_absolute_difference_as_percent_of_the_mean_size": null, "mean_absolute_difference_in_changes_between_members_as_percent_of_their_mean_size": null}, "HISS against r²SCAN": {"on_each_member's_sign": {"agree": 0, "disagree": 0, "too_close_to_tell": 2}, "on_each_pair's_order": {"agree": 0, "disagree": 0, "too_close_to_tell": 1}, "mean_difference": -0.8, "mean_absolute_difference_as_percent_of_the_mean_size": null, "mean_absolute_difference_in_changes_between_members_as_percent_of_their_mean_size": null}, "HSE06, relaxed against r²SCAN": {"on_each_member's_sign": {"agree": 0, "disagree": 0, "too_close_to_tell": 2}, "on_each_pair's_order": {"agree": 0, "disagree": 0, "too_close_to_tell": 1}, "mean_difference": -0.15, "mean_absolute_difference_as_percent_of_the_mean_size": null, "mean_absolute_difference_in_changes_between_members_as_percent_of_their_mean_size": null}}}, {"quantity": "the mean over sites of the formation energy at charge +1, in eV", "methods_and_checks": ["Plane-wave PAW DFT in our DFT code, in periodic amorphous cells of about 72 metal atoms that a learned potential quenched and r²SCAN relaxed. r²SCAN found the structures, and the hybrids are single points there. DD-PBE0 has 1/ε∞ of exact exchange, and HISS is a double range-separated hybrid. Each site is an O that was chosen at random, apart from its cell's others. \"HSE06, relaxed\" is no single point, but has each structure converged again in HSE06. At each charge DFT relaxed starting structures about the site. Where a first round of those gave a form of the wanted sort, with an even number of electrons, a learned potential proposed more. The lowest form of that sort was taken, which needn't be the lowest in the cell. Where hops were searched, it then settled, step by step, into any lower minimum that it reaches with its charge kept, either over less than 0.2 eV or, if that minimum is no hop away, by a way no higher than its lowest hop. The film wasn't annealed about it. At +1 it's the ion F⁻ at the chosen O's site, or within 2.5 Å of it. At −1, r²SCAN searched for a form that traps two further electrons on metals, of which one lies within 4.2 Å of that site or of the ion. Where there is none, or the level (+1/−1) lies over the conduction edge, it's a shallow donor as far as this search shows, and any such trap is at most metastable. Its starts had the ion at or beside its site, so that form and level are for an ion that has had no time to diffuse away. Parting into a neutral vacancy and a distant ion is often lower, and is estimated apart, where both were calculated. That adds the vacancy's formation energy to that of the added ion that is its cell's lowest in r²SCAN, with no interaction or barrier. Charge 0 wasn't searched, since all three traps of one electron that we tested gave it to the band in a larger cell. A formation energy has the Fermi level at the same method's conduction edge, counts F from ½F₂ and O from ½O₂ at rest, and has Kumagai and Oba's correction for a charge's images. A level (q/q′) is the Fermi level at which those charges' lowest forms tie. Unless they say otherwise, levels are counted from the same method's conduction edge in the perfect cell, with its atoms at rest, so a positive one is in the band. The valence edge is that cell's highest filled level, and a level under it means that the holes would rather be in the band. Two charges' forms may lie at different places, and what is calculated from both then includes the energy of that move. A site that has no such form, as one that traps nothing, has no value. Two sites that lead to one form count once. The methods share their sites, so they can agree on a difference that is only the sites' scatter. At 30 sites of ten such defects in three compositions, r²SCAN's search was repeated with up to twice the starts and other random shakes. Of their 55 forms, 51 kept their energy within 0.05 eV. The other four differed by 0.3 to 0.5 eV (20 to 35% of r²SCAN's mean gap), two each way, so a search can miss a lower form. The two that fell were among the five traps beside F or Cl, so the level (+1/−1) may well be too high, there by 0.15 eV. In cells four times as large, relaxed again in r²SCAN at the lower cutoff and with no new search, 55 formation energies moved by 0.13 eV, and 39 levels by 0.12 (root mean squares; both about 9% of that gap). Those of charged added O, of two holes and of two trapped electrons moved by up to 0.5. At the same structures, 16 r²SCAN levels differed in VASP by 0.04 eV, and 47 formation energies by 0.08 (root mean squares; 3 and 6% of that gap). From each method's conduction edge, 27 two-electron levels of added O, and of N, F or Cl in an O's place, lay on average 0.60 eV higher in r²SCAN than in the RPA with G₀W₀'s edge, and 0.42 higher in HSE06 (20 and 14% of G₀W₀'s gap). DD-PBE0's and HISS's differed from the RPA's by 2 and 4% of it (root mean squares). No energy or level of this defect in an amorphous film was compared with a measurement, so those and their trends with composition are unchecked. In crystals, the enthalpies of making ZnF₂ and GaF₃ from their metals' oxides and F₂, with O₂ given off, were compared with measured ones, at 298 K and with r²SCAN's harmonic modes. HSE06's were 2.5% off (0.05 eV for each F; a root mean square), within our bar of 0.2 eV, r²SCAN's and DD-PBE0's 3%, and HISS's 6%. In crystalline In₂O₃ and ZnO, r²SCAN's search found no form that traps further electrons. That agrees with measured films of In₂O₃ and (Mg,Zn)O, in which F is a shallow donor, though most of their F gives no carrier. HSE06's gap of amorphous InGaZnO₄ is 21% under measured ones, and DD-PBE0's and HISS's are 8 to 9% over."], "members": [{"member": "In:Ga:Zn = 1:2:0, cooled at 10 K/ps", "note": "Over 16 of 16 sites, with a standard error of about 0.09. At 1 of the 16 sites r²SCAN found no trap for further electrons at the defect. Hops were searched at 15 sites, which lets a form settle lower.", "r²SCAN": -0.83, "HSE06": -0.57, "DD-PBE0": -0.14, "HISS": -0.17, "HSE06, relaxed": -0.53}, {"member": "In:Ga:Zn = 1:2:1, cooled at 10 K/ps", "note": "Over 16 of 16 sites, with a standard error of about 0.07. Hops were searched at 15 sites, which lets a form settle lower.", "r²SCAN": -1.01, "HSE06": -0.8, "DD-PBE0": -0.38, "HISS": -0.48, "HSE06, relaxed": -0.76}], "agreement": {"margin": 0.13, "all methods": {"on_each_member's_sign": {"agree": 2, "disagree": 0}, "on_each_pair's_order": {"agree": 1, "disagree": 0}}, "HSE06 against r²SCAN": {"on_each_member's_sign": {"agree": 2, "disagree": 0}, "on_each_pair's_order": {"agree": 1, "disagree": 0}, "mean_difference": 0.235, "mean_absolute_difference_as_percent_of_the_mean_size": 25.5, "mean_absolute_difference_in_changes_between_members_as_percent_of_their_mean_size": 27.8}, "DD-PBE0 against r²SCAN": {"on_each_member's_sign": {"agree": 2, "disagree": 0}, "on_each_pair's_order": {"agree": 1, "disagree": 0}, "mean_difference": 0.66, "mean_absolute_difference_as_percent_of_the_mean_size": 71.7, "mean_absolute_difference_in_changes_between_members_as_percent_of_their_mean_size": 33.3}, "HISS against r²SCAN": {"on_each_member's_sign": {"agree": 2, "disagree": 0}, "on_each_pair's_order": {"agree": 1, "disagree": 0}, "mean_difference": 0.595, "mean_absolute_difference_as_percent_of_the_mean_size": 64.7, "mean_absolute_difference_in_changes_between_members_as_percent_of_their_mean_size": 72.2}, "HSE06, relaxed against r²SCAN": {"on_each_member's_sign": {"agree": 2, "disagree": 0}, "on_each_pair's_order": {"agree": 1, "disagree": 0}, "mean_difference": 0.275, "mean_absolute_difference_as_percent_of_the_mean_size": 29.9, "mean_absolute_difference_in_changes_between_members_as_percent_of_their_mean_size": 27.8}}}, {"quantity": "the mean over sites of the Fermi level at which the ion at charge +1 would take two electrons and part into a neutral vacancy and a distant ion, from the conduction edge, in eV", "methods_and_checks": ["Plane-wave PAW DFT in our DFT code, in periodic amorphous cells of about 72 metal atoms that a learned potential quenched and r²SCAN relaxed. r²SCAN found the structures, and the hybrids are single points there. DD-PBE0 has 1/ε∞ of exact exchange, and HISS is a double range-separated hybrid. Each site is an O that was chosen at random, apart from its cell's others. \"HSE06, relaxed\" is no single point, but has each structure converged again in HSE06. At each charge DFT relaxed starting structures about the site. Where a first round of those gave a form of the wanted sort, with an even number of electrons, a learned potential proposed more. The lowest form of that sort was taken, which needn't be the lowest in the cell. Where hops were searched, it then settled, step by step, into any lower minimum that it reaches with its charge kept, either over less than 0.2 eV or, if that minimum is no hop away, by a way no higher than its lowest hop. The film wasn't annealed about it. At +1 it's the ion F⁻ at the chosen O's site, or within 2.5 Å of it. At −1, r²SCAN searched for a form that traps two further electrons on metals, of which one lies within 4.2 Å of that site or of the ion. Where there is none, or the level (+1/−1) lies over the conduction edge, it's a shallow donor as far as this search shows, and any such trap is at most metastable. Its starts had the ion at or beside its site, so that form and level are for an ion that has had no time to diffuse away. Parting into a neutral vacancy and a distant ion is often lower, and is estimated apart, where both were calculated. That adds the vacancy's formation energy to that of the added ion that is its cell's lowest in r²SCAN, with no interaction or barrier. Charge 0 wasn't searched, since all three traps of one electron that we tested gave it to the band in a larger cell. A formation energy has the Fermi level at the same method's conduction edge, counts F from ½F₂ and O from ½O₂ at rest, and has Kumagai and Oba's correction for a charge's images. A level (q/q′) is the Fermi level at which those charges' lowest forms tie. Unless they say otherwise, levels are counted from the same method's conduction edge in the perfect cell, with its atoms at rest, so a positive one is in the band. The valence edge is that cell's highest filled level, and a level under it means that the holes would rather be in the band. Two charges' forms may lie at different places, and what is calculated from both then includes the energy of that move. A site that has no such form, as one that traps nothing, has no value. Two sites that lead to one form count once. The methods share their sites, so they can agree on a difference that is only the sites' scatter. At 30 sites of ten such defects in three compositions, r²SCAN's search was repeated with up to twice the starts and other random shakes. Of their 55 forms, 51 kept their energy within 0.05 eV. The other four differed by 0.3 to 0.5 eV (20 to 35% of r²SCAN's mean gap), two each way, so a search can miss a lower form. The two that fell were among the five traps beside F or Cl, so the level (+1/−1) may well be too high, there by 0.15 eV. In cells four times as large, relaxed again in r²SCAN at the lower cutoff and with no new search, 55 formation energies moved by 0.13 eV, and 39 levels by 0.12 (root mean squares; both about 9% of that gap). Those of charged added O, of two holes and of two trapped electrons moved by up to 0.5. At the same structures, 16 r²SCAN levels differed in VASP by 0.04 eV, and 47 formation energies by 0.08 (root mean squares; 3 and 6% of that gap). From each method's conduction edge, 27 two-electron levels of added O, and of N, F or Cl in an O's place, lay on average 0.60 eV higher in r²SCAN than in the RPA with G₀W₀'s edge, and 0.42 higher in HSE06 (20 and 14% of G₀W₀'s gap). DD-PBE0's and HISS's differed from the RPA's by 2 and 4% of it (root mean squares). No energy or level of this defect in an amorphous film was compared with a measurement, so those and their trends with composition are unchecked. In crystals, the enthalpies of making ZnF₂ and GaF₃ from their metals' oxides and F₂, with O₂ given off, were compared with measured ones, at 298 K and with r²SCAN's harmonic modes. HSE06's were 2.5% off (0.05 eV for each F; a root mean square), within our bar of 0.2 eV, r²SCAN's and DD-PBE0's 3%, and HISS's 6%. In crystalline In₂O₃ and ZnO, r²SCAN's search found no form that traps further electrons. That agrees with measured films of In₂O₃ and (Mg,Zn)O, in which F is a shallow donor, though most of their F gives no carrier. HSE06's gap of amorphous InGaZnO₄ is 21% under measured ones, and DD-PBE0's and HISS's are 8 to 9% over."], "members": [{"member": "In:Ga:Zn = 1:2:0, cooled at 10 K/ps", "note": "Over 14 of 16 sites, with a standard error of about 0.07. Hops were searched at 15 sites, which lets a form settle lower.", "r²SCAN": 0.65, "HSE06": 0.45, "DD-PBE0": 0.03, "HISS": 0.15, "HSE06, relaxed": 0.42}, {"member": "In:Ga:Zn = 1:2:1, cooled at 10 K/ps", "note": "Over 12 of 16 sites, with a standard error of about 0.07. Those that have it needn't be typical. Hops were searched at 15 sites, which lets a form settle lower.", "r²SCAN": 0.7, "HSE06": 0.51, "DD-PBE0": 0.08, "HISS": 0.22, "HSE06, relaxed": 0.47}], "agreement": {"margin": 0.1, "all methods": {"on_each_member's_sign": {"agree": 0, "disagree": 0, "too_close_to_tell": 2}, "on_each_pair's_order": {"agree": 0, "disagree": 0, "too_close_to_tell": 1}}, "HSE06 against r²SCAN": {"on_each_member's_sign": {"agree": 2, "disagree": 0}, "on_each_pair's_order": {"agree": 0, "disagree": 0, "too_close_to_tell": 1}, "mean_difference": -0.195, "mean_absolute_difference_as_percent_of_the_mean_size": 28.9, "mean_absolute_difference_in_changes_between_members_as_percent_of_their_mean_size": null}, "DD-PBE0 against r²SCAN": {"on_each_member's_sign": {"agree": 0, "disagree": 0, "too_close_to_tell": 2}, "on_each_pair's_order": {"agree": 0, "disagree": 0, "too_close_to_tell": 1}, "mean_difference": -0.62, "mean_absolute_difference_as_percent_of_the_mean_size": 91.9, "mean_absolute_difference_in_changes_between_members_as_percent_of_their_mean_size": null}, "HISS against r²SCAN": {"on_each_member's_sign": {"agree": 2, "disagree": 0}, "on_each_pair's_order": {"agree": 0, "disagree": 0, "too_close_to_tell": 1}, "mean_difference": -0.49, "mean_absolute_difference_as_percent_of_the_mean_size": 72.6, "mean_absolute_difference_in_changes_between_members_as_percent_of_their_mean_size": null}, "HSE06, relaxed against r²SCAN": {"on_each_member's_sign": {"agree": 2, "disagree": 0}, "on_each_pair's_order": {"agree": 0, "disagree": 0, "too_close_to_tell": 1}, "mean_difference": -0.23, "mean_absolute_difference_as_percent_of_the_mean_size": 34.1, "mean_absolute_difference_in_changes_between_members_as_percent_of_their_mean_size": null}}}, {"quantity": "the mean over sites of the energy of filling the same site's vacancy from ½F₂, from charge 0 to +1, with electrons at the conduction edge, in eV", "methods_and_checks": ["Plane-wave PAW DFT in our DFT code, in periodic amorphous cells of about 72 metal atoms that a learned potential quenched and r²SCAN relaxed. r²SCAN found the structures, and the hybrids are single points there. DD-PBE0 has 1/ε∞ of exact exchange, and HISS is a double range-separated hybrid. Each site is an O that was chosen at random, apart from its cell's others. \"HSE06, relaxed\" is no single point, but has each structure converged again in HSE06. At each charge DFT relaxed starting structures about the site. Where a first round of those gave a form of the wanted sort, with an even number of electrons, a learned potential proposed more. The lowest form of that sort was taken, which needn't be the lowest in the cell. Where hops were searched, it then settled, step by step, into any lower minimum that it reaches with its charge kept, either over less than 0.2 eV or, if that minimum is no hop away, by a way no higher than its lowest hop. The film wasn't annealed about it. At +1 it's the ion F⁻ at the chosen O's site, or within 2.5 Å of it. At −1, r²SCAN searched for a form that traps two further electrons on metals, of which one lies within 4.2 Å of that site or of the ion. Where there is none, or the level (+1/−1) lies over the conduction edge, it's a shallow donor as far as this search shows, and any such trap is at most metastable. Its starts had the ion at or beside its site, so that form and level are for an ion that has had no time to diffuse away. Parting into a neutral vacancy and a distant ion is often lower, and is estimated apart, where both were calculated. That adds the vacancy's formation energy to that of the added ion that is its cell's lowest in r²SCAN, with no interaction or barrier. Charge 0 wasn't searched, since all three traps of one electron that we tested gave it to the band in a larger cell. A formation energy has the Fermi level at the same method's conduction edge, counts F from ½F₂ and O from ½O₂ at rest, and has Kumagai and Oba's correction for a charge's images. A level (q/q′) is the Fermi level at which those charges' lowest forms tie. Unless they say otherwise, levels are counted from the same method's conduction edge in the perfect cell, with its atoms at rest, so a positive one is in the band. The valence edge is that cell's highest filled level, and a level under it means that the holes would rather be in the band. Two charges' forms may lie at different places, and what is calculated from both then includes the energy of that move. A site that has no such form, as one that traps nothing, has no value. Two sites that lead to one form count once. The methods share their sites, so they can agree on a difference that is only the sites' scatter. At 30 sites of ten such defects in three compositions, r²SCAN's search was repeated with up to twice the starts and other random shakes. Of their 55 forms, 51 kept their energy within 0.05 eV. The other four differed by 0.3 to 0.5 eV (20 to 35% of r²SCAN's mean gap), two each way, so a search can miss a lower form. The two that fell were among the five traps beside F or Cl, so the level (+1/−1) may well be too high, there by 0.15 eV. In cells four times as large, relaxed again in r²SCAN at the lower cutoff and with no new search, 55 formation energies moved by 0.13 eV, and 39 levels by 0.12 (root mean squares; both about 9% of that gap). Those of charged added O, of two holes and of two trapped electrons moved by up to 0.5. At the same structures, 16 r²SCAN levels differed in VASP by 0.04 eV, and 47 formation energies by 0.08 (root mean squares; 3 and 6% of that gap). From each method's conduction edge, 27 two-electron levels of added O, and of N, F or Cl in an O's place, lay on average 0.60 eV higher in r²SCAN than in the RPA with G₀W₀'s edge, and 0.42 higher in HSE06 (20 and 14% of G₀W₀'s gap). DD-PBE0's and HISS's differed from the RPA's by 2 and 4% of it (root mean squares). No energy or level of this defect in an amorphous film was compared with a measurement, so those and their trends with composition are unchecked. In crystals, the enthalpies of making ZnF₂ and GaF₃ from their metals' oxides and F₂, with O₂ given off, were compared with measured ones, at 298 K and with r²SCAN's harmonic modes. HSE06's were 2.5% off (0.05 eV for each F; a root mean square), within our bar of 0.2 eV, r²SCAN's and DD-PBE0's 3%, and HISS's 6%. In crystalline In₂O₃ and ZnO, r²SCAN's search found no form that traps further electrons. That agrees with measured films of In₂O₃ and (Mg,Zn)O, in which F is a shallow donor, though most of their F gives no carrier. HSE06's gap of amorphous InGaZnO₄ is 21% under measured ones, and DD-PBE0's and HISS's are 8 to 9% over."], "members": [{"member": "In:Ga:Zn = 1:2:0, cooled at 10 K/ps", "note": "Over 11 of 16 sites, with a standard error of about 0.12. Those that have it needn't be typical. Hops were searched at 15 sites, which lets a form settle lower.", "r²SCAN": -4.72, "HSE06": -4.3, "DD-PBE0": -3.95, "HISS": -4.35, "HSE06, relaxed": -4.26}, {"member": "In:Ga:Zn = 1:2:1, cooled at 10 K/ps", "note": "Over 12 of 16 sites, with a standard error of about 0.13. Those that have it needn't be typical. Hops were searched at 15 sites, which lets a form settle lower.", "r²SCAN": -4.75, "HSE06": -4.35, "DD-PBE0": -4.0, "HISS": -4.42, "HSE06, relaxed": -4.32}], "agreement": {"margin": 0.18, "all methods": {"on_each_member's_sign": {"agree": 2, "disagree": 0}, "on_each_pair's_order": {"agree": 0, "disagree": 0, "too_close_to_tell": 1}}, "HSE06 against r²SCAN": {"on_each_member's_sign": {"agree": 2, "disagree": 0}, "on_each_pair's_order": {"agree": 0, "disagree": 0, "too_close_to_tell": 1}, "mean_difference": 0.41, "mean_absolute_difference_as_percent_of_the_mean_size": 8.7, "mean_absolute_difference_in_changes_between_members_as_percent_of_their_mean_size": null}, "DD-PBE0 against r²SCAN": {"on_each_member's_sign": {"agree": 2, "disagree": 0}, "on_each_pair's_order": {"agree": 0, "disagree": 0, "too_close_to_tell": 1}, "mean_difference": 0.76, "mean_absolute_difference_as_percent_of_the_mean_size": 16.1, "mean_absolute_difference_in_changes_between_members_as_percent_of_their_mean_size": null}, "HISS against r²SCAN": {"on_each_member's_sign": {"agree": 2, "disagree": 0}, "on_each_pair's_order": {"agree": 0, "disagree": 0, "too_close_to_tell": 1}, "mean_difference": 0.35, "mean_absolute_difference_as_percent_of_the_mean_size": 7.4, "mean_absolute_difference_in_changes_between_members_as_percent_of_their_mean_size": null}, "HSE06, relaxed against r²SCAN": {"on_each_member's_sign": {"agree": 2, "disagree": 0}, "on_each_pair's_order": {"agree": 0, "disagree": 0, "too_close_to_tell": 1}, "mean_difference": 0.445, "mean_absolute_difference_as_percent_of_the_mean_size": 9.4, "mean_absolute_difference_in_changes_between_members_as_percent_of_their_mean_size": null}}}, {"quantity": "the mean over sites of the energy of filling the same site's vacancy from ½F₂, from charge +2 to +1, with electrons at the conduction edge, in eV", "methods_and_checks": ["Plane-wave PAW DFT in our DFT code, in periodic amorphous cells of about 72 metal atoms that a learned potential quenched and r²SCAN relaxed. r²SCAN found the structures, and the hybrids are single points there. DD-PBE0 has 1/ε∞ of exact exchange, and HISS is a double range-separated hybrid. Each site is an O that was chosen at random, apart from its cell's others. \"HSE06, relaxed\" is no single point, but has each structure converged again in HSE06. At each charge DFT relaxed starting structures about the site. Where a first round of those gave a form of the wanted sort, with an even number of electrons, a learned potential proposed more. The lowest form of that sort was taken, which needn't be the lowest in the cell. Where hops were searched, it then settled, step by step, into any lower minimum that it reaches with its charge kept, either over less than 0.2 eV or, if that minimum is no hop away, by a way no higher than its lowest hop. The film wasn't annealed about it. At +1 it's the ion F⁻ at the chosen O's site, or within 2.5 Å of it. At −1, r²SCAN searched for a form that traps two further electrons on metals, of which one lies within 4.2 Å of that site or of the ion. Where there is none, or the level (+1/−1) lies over the conduction edge, it's a shallow donor as far as this search shows, and any such trap is at most metastable. Its starts had the ion at or beside its site, so that form and level are for an ion that has had no time to diffuse away. Parting into a neutral vacancy and a distant ion is often lower, and is estimated apart, where both were calculated. That adds the vacancy's formation energy to that of the added ion that is its cell's lowest in r²SCAN, with no interaction or barrier. Charge 0 wasn't searched, since all three traps of one electron that we tested gave it to the band in a larger cell. A formation energy has the Fermi level at the same method's conduction edge, counts F from ½F₂ and O from ½O₂ at rest, and has Kumagai and Oba's correction for a charge's images. A level (q/q′) is the Fermi level at which those charges' lowest forms tie. Unless they say otherwise, levels are counted from the same method's conduction edge in the perfect cell, with its atoms at rest, so a positive one is in the band. The valence edge is that cell's highest filled level, and a level under it means that the holes would rather be in the band. Two charges' forms may lie at different places, and what is calculated from both then includes the energy of that move. A site that has no such form, as one that traps nothing, has no value. Two sites that lead to one form count once. The methods share their sites, so they can agree on a difference that is only the sites' scatter. At 30 sites of ten such defects in three compositions, r²SCAN's search was repeated with up to twice the starts and other random shakes. Of their 55 forms, 51 kept their energy within 0.05 eV. The other four differed by 0.3 to 0.5 eV (20 to 35% of r²SCAN's mean gap), two each way, so a search can miss a lower form. The two that fell were among the five traps beside F or Cl, so the level (+1/−1) may well be too high, there by 0.15 eV. In cells four times as large, relaxed again in r²SCAN at the lower cutoff and with no new search, 55 formation energies moved by 0.13 eV, and 39 levels by 0.12 (root mean squares; both about 9% of that gap). Those of charged added O, of two holes and of two trapped electrons moved by up to 0.5. At the same structures, 16 r²SCAN levels differed in VASP by 0.04 eV, and 47 formation energies by 0.08 (root mean squares; 3 and 6% of that gap). From each method's conduction edge, 27 two-electron levels of added O, and of N, F or Cl in an O's place, lay on average 0.60 eV higher in r²SCAN than in the RPA with G₀W₀'s edge, and 0.42 higher in HSE06 (20 and 14% of G₀W₀'s gap). DD-PBE0's and HISS's differed from the RPA's by 2 and 4% of it (root mean squares). No energy or level of this defect in an amorphous film was compared with a measurement, so those and their trends with composition are unchecked. In crystals, the enthalpies of making ZnF₂ and GaF₃ from their metals' oxides and F₂, with O₂ given off, were compared with measured ones, at 298 K and with r²SCAN's harmonic modes. HSE06's were 2.5% off (0.05 eV for each F; a root mean square), within our bar of 0.2 eV, r²SCAN's and DD-PBE0's 3%, and HISS's 6%. In crystalline In₂O₃ and ZnO, r²SCAN's search found no form that traps further electrons. That agrees with measured films of In₂O₃ and (Mg,Zn)O, in which F is a shallow donor, though most of their F gives no carrier. HSE06's gap of amorphous InGaZnO₄ is 21% under measured ones, and DD-PBE0's and HISS's are 8 to 9% over."], "members": [{"member": "In:Ga:Zn = 1:2:0, cooled at 10 K/ps", "note": "Over 11 of 16 sites, with a standard error of about 0.20. Those that have it needn't be typical. Hops were searched at 15 sites, which lets a form settle lower.", "r²SCAN": -4.54, "HSE06": -4.49, "DD-PBE0": -4.98, "HISS": -5.16, "HSE06, relaxed": -4.51}, {"member": "In:Ga:Zn = 1:2:1, cooled at 10 K/ps", "note": "Over 12 of 16 sites, with a standard error of about 0.13. Those that have it needn't be typical. Hops were searched at 15 sites, which lets a form settle lower.", "r²SCAN": -4.66, "HSE06": -4.7, "DD-PBE0": -5.21, "HISS": -5.41, "HSE06, relaxed": -4.73}], "agreement": {"margin": 0.28, "all methods": {"on_each_member's_sign": {"agree": 2, "disagree": 0}, "on_each_pair's_order": {"agree": 0, "disagree": 0, "too_close_to_tell": 1}}, "HSE06 against r²SCAN": {"on_each_member's_sign": {"agree": 2, "disagree": 0}, "on_each_pair's_order": {"agree": 0, "disagree": 0, "too_close_to_tell": 1}, "mean_difference": 0.005, "mean_absolute_difference_as_percent_of_the_mean_size": 1.0, "mean_absolute_difference_in_changes_between_members_as_percent_of_their_mean_size": null}, "DD-PBE0 against r²SCAN": {"on_each_member's_sign": {"agree": 2, "disagree": 0}, "on_each_pair's_order": {"agree": 0, "disagree": 0, "too_close_to_tell": 1}, "mean_difference": -0.495, "mean_absolute_difference_as_percent_of_the_mean_size": 10.8, "mean_absolute_difference_in_changes_between_members_as_percent_of_their_mean_size": null}, "HISS against r²SCAN": {"on_each_member's_sign": {"agree": 2, "disagree": 0}, "on_each_pair's_order": {"agree": 0, "disagree": 0, "too_close_to_tell": 1}, "mean_difference": -0.685, "mean_absolute_difference_as_percent_of_the_mean_size": 14.9, "mean_absolute_difference_in_changes_between_members_as_percent_of_their_mean_size": null}, "HSE06, relaxed against r²SCAN": {"on_each_member's_sign": {"agree": 2, "disagree": 0}, "on_each_pair's_order": {"agree": 0, "disagree": 0, "too_close_to_tell": 1}, "mean_difference": -0.02, "mean_absolute_difference_as_percent_of_the_mean_size": 1.1, "mean_absolute_difference_in_changes_between_members_as_percent_of_their_mean_size": null}}}, {"quantity": "the mean over sites of the level (+1/−1) from the conduction edge, in eV", "methods_and_checks": ["Plane-wave PAW DFT in our DFT code, in periodic amorphous cells of about 72 metal atoms that a learned potential quenched and r²SCAN relaxed. r²SCAN found the structures, and the hybrids are single points there. DD-PBE0 has 1/ε∞ of exact exchange, and HISS is a double range-separated hybrid. Each site is an O that was chosen at random, apart from its cell's others. \"HSE06, relaxed\" is no single point, but has each structure converged again in HSE06. At each charge DFT relaxed starting structures about the site. Where a first round of those gave a form of the wanted sort, with an even number of electrons, a learned potential proposed more. The lowest form of that sort was taken, which needn't be the lowest in the cell. Where hops were searched, it then settled, step by step, into any lower minimum that it reaches with its charge kept, either over less than 0.2 eV or, if that minimum is no hop away, by a way no higher than its lowest hop. The film wasn't annealed about it. At +1 it's the ion F⁻ at the chosen O's site, or within 2.5 Å of it. At −1, r²SCAN searched for a form that traps two further electrons on metals, of which one lies within 4.2 Å of that site or of the ion. Where there is none, or the level (+1/−1) lies over the conduction edge, it's a shallow donor as far as this search shows, and any such trap is at most metastable. Its starts had the ion at or beside its site, so that form and level are for an ion that has had no time to diffuse away. Parting into a neutral vacancy and a distant ion is often lower, and is estimated apart, where both were calculated. That adds the vacancy's formation energy to that of the added ion that is its cell's lowest in r²SCAN, with no interaction or barrier. Charge 0 wasn't searched, since all three traps of one electron that we tested gave it to the band in a larger cell. A formation energy has the Fermi level at the same method's conduction edge, counts F from ½F₂ and O from ½O₂ at rest, and has Kumagai and Oba's correction for a charge's images. A level (q/q′) is the Fermi level at which those charges' lowest forms tie. Unless they say otherwise, levels are counted from the same method's conduction edge in the perfect cell, with its atoms at rest, so a positive one is in the band. The valence edge is that cell's highest filled level, and a level under it means that the holes would rather be in the band. Two charges' forms may lie at different places, and what is calculated from both then includes the energy of that move. A site that has no such form, as one that traps nothing, has no value. Two sites that lead to one form count once. The methods share their sites, so they can agree on a difference that is only the sites' scatter. At 30 sites of ten such defects in three compositions, r²SCAN's search was repeated with up to twice the starts and other random shakes. Of their 55 forms, 51 kept their energy within 0.05 eV. The other four differed by 0.3 to 0.5 eV (20 to 35% of r²SCAN's mean gap), two each way, so a search can miss a lower form. The two that fell were among the five traps beside F or Cl, so the level (+1/−1) may well be too high, there by 0.15 eV. In cells four times as large, relaxed again in r²SCAN at the lower cutoff and with no new search, 55 formation energies moved by 0.13 eV, and 39 levels by 0.12 (root mean squares; both about 9% of that gap). Those of charged added O, of two holes and of two trapped electrons moved by up to 0.5. At the same structures, 16 r²SCAN levels differed in VASP by 0.04 eV, and 47 formation energies by 0.08 (root mean squares; 3 and 6% of that gap). From each method's conduction edge, 27 two-electron levels of added O, and of N, F or Cl in an O's place, lay on average 0.60 eV higher in r²SCAN than in the RPA with G₀W₀'s edge, and 0.42 higher in HSE06 (20 and 14% of G₀W₀'s gap). DD-PBE0's and HISS's differed from the RPA's by 2 and 4% of it (root mean squares). No energy or level of this defect in an amorphous film was compared with a measurement, so those and their trends with composition are unchecked. In crystals, the enthalpies of making ZnF₂ and GaF₃ from their metals' oxides and F₂, with O₂ given off, were compared with measured ones, at 298 K and with r²SCAN's harmonic modes. HSE06's were 2.5% off (0.05 eV for each F; a root mean square), within our bar of 0.2 eV, r²SCAN's and DD-PBE0's 3%, and HISS's 6%. In crystalline In₂O₃ and ZnO, r²SCAN's search found no form that traps further electrons. That agrees with measured films of In₂O₃ and (Mg,Zn)O, in which F is a shallow donor, though most of their F gives no carrier. HSE06's gap of amorphous InGaZnO₄ is 21% under measured ones, and DD-PBE0's and HISS's are 8 to 9% over."], "members": [{"member": "In:Ga:Zn = 1:2:0, cooled at 10 K/ps", "note": "Over 14 of 16 sites, with a standard error of about 0.08. It leaves out the 1 at which r²SCAN found no trap. At 2 of the 14 the trap is shallow in r²SCAN, and a larger cell may not hold it. Hops were searched at 15 sites, which lets a form settle lower.", "r²SCAN": 0.79, "HSE06": 0.58, "DD-PBE0": 0.16, "HISS": 0.27, "HSE06, relaxed": 0.54}, {"member": "In:Ga:Zn = 1:2:1, cooled at 10 K/ps", "note": "Over 16 of 16 sites, with a standard error of about 0.06. At 10 of the 16 the trap is shallow in r²SCAN, and a larger cell may not hold it. Hops were searched at 15 sites, which lets a form settle lower.", "r²SCAN": 0.74, "HSE06": 0.55, "DD-PBE0": 0.13, "HISS": 0.29, "HSE06, relaxed": 0.51}], "agreement": {"margin": 0.12, "all methods": {"on_each_member's_sign": {"agree": 2, "disagree": 0}, "on_each_pair's_order": {"agree": 0, "disagree": 0, "too_close_to_tell": 1}}, "HSE06 against r²SCAN": {"on_each_member's_sign": {"agree": 2, "disagree": 0}, "on_each_pair's_order": {"agree": 0, "disagree": 0, "too_close_to_tell": 1}, "mean_difference": -0.2, "mean_absolute_difference_as_percent_of_the_mean_size": 26.1, "mean_absolute_difference_in_changes_between_members_as_percent_of_their_mean_size": null}, "DD-PBE0 against r²SCAN": {"on_each_member's_sign": {"agree": 2, "disagree": 0}, "on_each_pair's_order": {"agree": 0, "disagree": 0, "too_close_to_tell": 1}, "mean_difference": -0.62, "mean_absolute_difference_as_percent_of_the_mean_size": 81.0, "mean_absolute_difference_in_changes_between_members_as_percent_of_their_mean_size": null}, "HISS against r²SCAN": {"on_each_member's_sign": {"agree": 2, "disagree": 0}, "on_each_pair's_order": {"agree": 0, "disagree": 0, "too_close_to_tell": 1}, "mean_difference": -0.485, "mean_absolute_difference_as_percent_of_the_mean_size": 63.4, "mean_absolute_difference_in_changes_between_members_as_percent_of_their_mean_size": null}, "HSE06, relaxed against r²SCAN": {"on_each_member's_sign": {"agree": 2, "disagree": 0}, "on_each_pair's_order": {"agree": 0, "disagree": 0, "too_close_to_tell": 1}, "mean_difference": -0.24, "mean_absolute_difference_as_percent_of_the_mean_size": 31.4, "mean_absolute_difference_in_changes_between_members_as_percent_of_their_mean_size": null}}}, {"quantity": "the mean over sites of the formation energy at charge −1, in eV", "methods_and_checks": ["Plane-wave PAW DFT in our DFT code, in periodic amorphous cells of about 72 metal atoms that a learned potential quenched and r²SCAN relaxed. r²SCAN found the structures, and the hybrids are single points there. DD-PBE0 has 1/ε∞ of exact exchange, and HISS is a double range-separated hybrid. Each site is an O that was chosen at random, apart from its cell's others. \"HSE06, relaxed\" is no single point, but has each structure converged again in HSE06. At each charge DFT relaxed starting structures about the site. Where a first round of those gave a form of the wanted sort, with an even number of electrons, a learned potential proposed more. The lowest form of that sort was taken, which needn't be the lowest in the cell. Where hops were searched, it then settled, step by step, into any lower minimum that it reaches with its charge kept, either over less than 0.2 eV or, if that minimum is no hop away, by a way no higher than its lowest hop. The film wasn't annealed about it. At +1 it's the ion F⁻ at the chosen O's site, or within 2.5 Å of it. At −1, r²SCAN searched for a form that traps two further electrons on metals, of which one lies within 4.2 Å of that site or of the ion. Where there is none, or the level (+1/−1) lies over the conduction edge, it's a shallow donor as far as this search shows, and any such trap is at most metastable. Its starts had the ion at or beside its site, so that form and level are for an ion that has had no time to diffuse away. Parting into a neutral vacancy and a distant ion is often lower, and is estimated apart, where both were calculated. That adds the vacancy's formation energy to that of the added ion that is its cell's lowest in r²SCAN, with no interaction or barrier. Charge 0 wasn't searched, since all three traps of one electron that we tested gave it to the band in a larger cell. A formation energy has the Fermi level at the same method's conduction edge, counts F from ½F₂ and O from ½O₂ at rest, and has Kumagai and Oba's correction for a charge's images. A level (q/q′) is the Fermi level at which those charges' lowest forms tie. Unless they say otherwise, levels are counted from the same method's conduction edge in the perfect cell, with its atoms at rest, so a positive one is in the band. The valence edge is that cell's highest filled level, and a level under it means that the holes would rather be in the band. Two charges' forms may lie at different places, and what is calculated from both then includes the energy of that move. A site that has no such form, as one that traps nothing, has no value. Two sites that lead to one form count once. The methods share their sites, so they can agree on a difference that is only the sites' scatter. At 30 sites of ten such defects in three compositions, r²SCAN's search was repeated with up to twice the starts and other random shakes. Of their 55 forms, 51 kept their energy within 0.05 eV. The other four differed by 0.3 to 0.5 eV (20 to 35% of r²SCAN's mean gap), two each way, so a search can miss a lower form. The two that fell were among the five traps beside F or Cl, so the level (+1/−1) may well be too high, there by 0.15 eV. In cells four times as large, relaxed again in r²SCAN at the lower cutoff and with no new search, 55 formation energies moved by 0.13 eV, and 39 levels by 0.12 (root mean squares; both about 9% of that gap). Those of charged added O, of two holes and of two trapped electrons moved by up to 0.5. At the same structures, 16 r²SCAN levels differed in VASP by 0.04 eV, and 47 formation energies by 0.08 (root mean squares; 3 and 6% of that gap). From each method's conduction edge, 27 two-electron levels of added O, and of N, F or Cl in an O's place, lay on average 0.60 eV higher in r²SCAN than in the RPA with G₀W₀'s edge, and 0.42 higher in HSE06 (20 and 14% of G₀W₀'s gap). DD-PBE0's and HISS's differed from the RPA's by 2 and 4% of it (root mean squares). No energy or level of this defect in an amorphous film was compared with a measurement, so those and their trends with composition are unchecked. In crystals, the enthalpies of making ZnF₂ and GaF₃ from their metals' oxides and F₂, with O₂ given off, were compared with measured ones, at 298 K and with r²SCAN's harmonic modes. HSE06's were 2.5% off (0.05 eV for each F; a root mean square), within our bar of 0.2 eV, r²SCAN's and DD-PBE0's 3%, and HISS's 6%. In crystalline In₂O₃ and ZnO, r²SCAN's search found no form that traps further electrons. That agrees with measured films of In₂O₃ and (Mg,Zn)O, in which F is a shallow donor, though most of their F gives no carrier. HSE06's gap of amorphous InGaZnO₄ is 21% under measured ones, and DD-PBE0's and HISS's are 8 to 9% over."], "members": [{"member": "In:Ga:Zn = 1:2:0, cooled at 10 K/ps", "note": "Over 14 of 16 sites, with a standard error of about 0.18. At 1 of the 16 sites r²SCAN found no trap for further electrons at the defect. At 2 of the 14 the trap is shallow in r²SCAN, and a larger cell may not hold it. Hops were searched at 15 sites, which lets a form settle lower.", "r²SCAN": 0.71, "HSE06": 0.56, "DD-PBE0": 0.14, "HISS": 0.35, "HSE06, relaxed": 0.52}, {"member": "In:Ga:Zn = 1:2:1, cooled at 10 K/ps", "note": "Over 16 of 16 sites, with a standard error of about 0.09. At 10 of the 16 the trap is shallow in r²SCAN, and a larger cell may not hold it. Hops were searched at 15 sites, which lets a form settle lower.", "r²SCAN": 0.46, "HSE06": 0.3, "DD-PBE0": -0.12, "HISS": 0.11, "HSE06, relaxed": 0.26}], "agreement": {"margin": 0.25, "all methods": {"on_each_member's_sign": {"agree": 0, "disagree": 0, "too_close_to_tell": 2}, "on_each_pair's_order": {"agree": 0, "disagree": 0, "too_close_to_tell": 1}}, "HSE06 against r²SCAN": {"on_each_member's_sign": {"agree": 2, "disagree": 0}, "on_each_pair's_order": {"agree": 0, "disagree": 0, "too_close_to_tell": 1}, "mean_difference": -0.155, "mean_absolute_difference_as_percent_of_the_mean_size": 26.5, "mean_absolute_difference_in_changes_between_members_as_percent_of_their_mean_size": null}, "DD-PBE0 against r²SCAN": {"on_each_member's_sign": {"agree": 0, "disagree": 0, "too_close_to_tell": 2}, "on_each_pair's_order": {"agree": 0, "disagree": 0, "too_close_to_tell": 1}, "mean_difference": -0.575, "mean_absolute_difference_as_percent_of_the_mean_size": 98.3, "mean_absolute_difference_in_changes_between_members_as_percent_of_their_mean_size": null}, "HISS against r²SCAN": {"on_each_member's_sign": {"agree": 1, "disagree": 0, "too_close_to_tell": 1}, "on_each_pair's_order": {"agree": 0, "disagree": 0, "too_close_to_tell": 1}, "mean_difference": -0.355, "mean_absolute_difference_as_percent_of_the_mean_size": 60.7, "mean_absolute_difference_in_changes_between_members_as_percent_of_their_mean_size": null}, "HSE06, relaxed against r²SCAN": {"on_each_member's_sign": {"agree": 2, "disagree": 0}, "on_each_pair's_order": {"agree": 0, "disagree": 0, "too_close_to_tell": 1}, "mean_difference": -0.195, "mean_absolute_difference_as_percent_of_the_mean_size": 33.3, "mean_absolute_difference_in_changes_between_members_as_percent_of_their_mean_size": null}}}]}